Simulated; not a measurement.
{"formula": "BaBiO2F", "space_group": "P2_1/m", "property": "large polarons", "method": {"name": "r²SCAN, by Fröhlich's model and Feynman's solution of it, from the band masses, the Born charges and the vibrations at Γ", "program": "dft", "known_error": "In our tests on six simple semiconductors and halides, the electrons' coupling lay within 20% of the value that follows from measurements in five (listed by Devreese, arXiv:cond-mat/0004497) and was half of it in CuCl (whose measured phonon we took from memory), and holes, edges of d or f bands and compounds of Pb, Bi or Po weren't tested."}, "notes": ["Spin–orbit coupling is left out. Where an edge is made of the levels of Bi, other than s levels, it can change that carrier's mass severalfold, and the other values change with the mass.", "Masses are in electron masses, at the polar phonons' energy from each band edge, and α is the Fröhlich coupling. The model leaves out short-range forces, which can trap a carrier whatever its α.", "Here k is in the reciprocal vectors of the cell that is given."], "caution": "The crystal's structure or ground state is in some doubt; see the notes after the results.", "structure": {"cell": {"a": 6.986, "b": 4.308, "c": 8.205, "beta": 118.02}, "sites": [["Ba", "2e", 0.2239, 0.25, 0.4665], ["Bi", "2e", 0.1826, 0.25, 0.9622], ["O", "2e", 0.0254, 0.25, 0.6796], ["O", "2e", 0.9367, 0.25, 0.0522], ["F", "2e", 0.529, 0.25, 0.3683]], "relaxed_in": "r²SCAN", "starting_structure": "a calculated one from the Open Quantum Materials Database"}, "values": {"electron_frohlich_coupling": 4.41, "electron_polaron_binding_meV": 222, "electron_polaron_mass_m_e": 4.7, "hole_frohlich_coupling": 4.49, "hole_polaron_binding_meV": 228, "hole_polaron_mass_m_e": 5.0, "mean_longitudinal_polar_phonon_meV": 47}, "ground_state": {"method": "r²SCAN", "program": "dft", "energy_above_hull_meV_per_atom": 50, "magnetic_order": "none"}, "notes_on_the_results": {"notes": ["ε∞ is 3.33 and ε₀ is 11.3, and 1/ε∞ − 1/ε₀, as a mean over directions, is 0.207. The longitudinal polar modes that screen most lie between 31 and 75 meV.", "Electrons, at the zone-boundary point k = (0.5, 0, −0.5): the conductivity mass is 1.4, and α uses ⟨√m⟩² = 1.5. Summed over the polar modes, α is 4.41, and with a mean phonon of 47 meV the length √(ħ/2mω) is 7.3 Å. The polaron is bound by 222 meV, and its mass is 4.7. Another valley at a point near k = (0.5, 0.4, −0.5), 0.11 eV further from the gap, is left out.", "Holes, at the zone-boundary point k = (0, 0, 0.5): the conductivity mass is 1.5, and α uses ⟨√m⟩² = 1.6. Summed over the polar modes, α is 4.49, and with a mean phonon of 47 meV the length √(ħ/2mω) is 7.1 Å. The polaron is bound by 228 meV, and its mass is 5.0.", "The remaining notes are on the crystal's structure and ground state.", "The crystal's relaxation moved far from the starting structure.", "Without spin–orbit coupling, a wide gap in r²SCAN of an oxide of Bi is typically within about 10% of the measured edge of absorption."]}, "run_times": {"this_property": ["r²SCAN DFPT Γ-point phonons, permittivity and Born charges with their ground state (10 atoms, 48 k-points, further k-points of its own for the field's response): 20 s on 16 vCPUs (Intel Xeon).", "r²SCAN single point with band energies, 2 runs (10 atoms, 48 k-points, bands at 105 k-points): 10 to 13 s each on 16 vCPUs (Intel Xeon).", "r²SCAN single point with band energies, 3 runs (10 atoms, 48 k-points, bands at 17 k-points): 10 to 11 s each on 4 vCPUs (Intel Xeon), summing to 32 s.", "Together these used 14 vCPU-minutes."]}}